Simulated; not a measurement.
{"formula": "Sr2ZnS3", "space_group": "Pnma", "property": "point defect", "of": {"defect": "Li on Zn's site"}, "method": {"name": "HSE06 supercell at one k-point, with the atoms held where r²SCAN left them after a search in PBEsol, and corrected for its size", "program": "VASP 6.6.1, with our DFT code for the band gap and the permittivities, and pydefect 0.10.1 for the correction", "known_error": "Only two deep acceptors' levels were checked, which were 0.06 and 0.13 eV deeper than measured; it binds localised holes less deeply than our study in r²SCAN, by up to 2 eV in the widest gaps."}, "notes": ["Charges from +1 to −1 were calculated, in a supercell of 96 atoms whose images lie 11.8 Å apart. There, at one mean-value k-point, away from Γ, VASP relaxed nine defect structures with PBEsol, and then, with r²SCAN, the best at each charge that the defect held. A relaxation stops, often at its first step in the second functional, once it is predicted to gain under 4 meV more in the first or 8 meV in the second, and that gain is counted. One that runs out of steps may have up to 50 meV left. The size correction (after Kumagai and Oba) uses a static permittivity of 11.5 to 12.2 by axis.", "This Li has no valence electron left to give once the defect's charge is −1, so at +1 the further holes are on the host's atoms. Only the nearest neighbours are listed, so longer bonds may be left out.", "The remaining notes are on the crystal's structure and ground state.", "The gap in r²SCAN is typically 20 to 30% too narrow, by our tests."], "caution": "Some of these results are doubtful; see the notes after them.", "values": {"host_band_gap_eV": 3.38, "stable_charges": null, "transition_levels": [{"charges": "+1/-1", "above_valence_band_eV": null, "below_conduction_band_eV": null}]}, "structure": {"cell": {"a": 8.481, "b": 4.072, "c": 16.438}, "sites": [["Sr", "4c", 0.0804, 0.25, 0.2149], ["Sr", "4c", 0.2424, 0.25, 0.9579], ["Zn", "4c", 0.128, 0.25, 0.6338], ["S", "4c", 0.0061, 0.25, 0.4006], ["S", "4c", 0.1812, 0.25, 0.7737], ["S", "4c", 0.3737, 0.25, 0.5719]], "relaxed_in": "r²SCAN", "starting_structure": "a calculated one from the Materials Project"}, "ground_state": {"method": "r²SCAN", "program": "our DFT code", "energy_above_hull_meV_per_atom": 36, "magnetic_order": "none"}, "notes_on_the_results": {"notes": ["VASP then ran HSE06 on three of the defect's structures and on the perfect cell, with the atoms held. Those are the states that were stable in r²SCAN or might become so, and the hybrid hasn't tested any other charge. The valence-band top is the perfect cell's highest level, moved by r²SCAN's step from its k-point to the true top, and the gap of 3.4 eV is HSE06's by our DFT code.", "As the Fermi level rises through the gap, the defect's charge seems to go from +1 to −1. (+1/−1) isn't settled: at a charge of 0, the study in r²SCAN, with self-interaction taken out, traps its hole, and the hybrid binds it less than that study does, and by under 0.6 eV if at all, on a structure from that study. Whatever that state's energy, the charges +1 and −1 cross 0.54 eV above the valence-band top and 2.84 eV below the conduction-band bottom, so the acceptor level is at least that deep. The charge of +1 may not be stable at all, since the state at a charge of 0 may lie lower.", "Counting from the valence-band top, the study from r²SCAN's energies, in the same gap, has (+1/0) unsettled at 0.34 eV; (0/−1) at 0.55 eV. That study's energy at a charge of 0 isn't plain r²SCAN's, whose self-interaction tends to spread a carrier. The trapped hole's energy is taken from its orbital, as calculated in the same structure without that carrier.", "At a charge of −1, it has 4 S at 2.39 to 2.50 Å, where Zn had 4 S at 2.32 to 2.40 Å. At a charge of +1, it has 4 S at 2.30 to 2.33 Å, where Zn had 4 S at 2.32 to 2.40 Å, and lies 0.8 Å off the site, and 2 S atoms have moved 0.7 to 0.8 Å towards the defect's site, and two S have formed a bond of 2.15 Å.", "With self-interaction taken out, the study in r²SCAN traps a hole 0.55 eV from the valence-band top, at a charge of 0. Methods can differ by half an eV or more on such a carrier, even on one structure.", "These further numbers aren't settled. A state at a charge of 0 isn't counted, since a carrier is bound less than in r²SCAN with its self-interaction taken out. If it is counted, then by HSE06's own states, at +1, 0 and −1, the metastable (0/−1) lies 0.22 eV above the valence-band top.", "HSE06 often makes so wide a gap too narrow, by a few tenths of an eV or, in the widest, by over 2 eV, so levels may lie further from one edge or both than is given, and one just inside the true gap may be missed."]}, "run_times": {"this_property": ["Our DFT code, r²SCAN single point (24 atoms, 16 k-points): 11 s on 4 vCPUs (AMD EPYC 9R45).", "Our DFT code, HSE06 single point (24 atoms, 24 k-points): 1.8 min on 32 vCPUs (AMD EPYC).", "Our DFT code, r²SCAN single point with band energies (24 atoms, 32 k-points, bands at 4 k-points): 33 s on 4 vCPUs (AMD EPYC).", "Our DFT code, r²SCAN DFPT Γ-point phonons, permittivity and Born charges with their ground state (24 atoms, 30 k-points, further k-points of its own for the field's response): 2.3 min on 16 vCPUs (AMD EPYC).", "pydefect, finite-size charge corrections, 18 runs: 2 to 4 s each on 4 vCPUs, summing to 48 s.", "Its runs, timed or not, include those on the perfect crystal, and the semilocal search for the defect's structures."]}}